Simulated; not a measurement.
{"formula": "Mg2Ga2S5", "space_group": "P-3m1", "property": "dielectric response", "method": {"name": "r²SCAN perturbation theory for the field, and r²SCAN+rVV10 finite displacements for the vibrations, at 0 K", "program": "dft", "known_error": "In our tests against measurements, in r²SCAN, electronic permittivities of main-group and closed-shell compounds were typically 4% too high (65 crystals), and static ones under 20 were 4% off (85, mostly measured at room temperature)."}, "notes": ["The indices and the reflectance, at normal incidence, hold well below the gap and above the vibrations, and the polarisability is by Clausius and Mossotti's relation. A single permittivity is a mean over directions, and the single index and the reflectance follow from the mean electronic permittivity. The principal indices are listed lowest first, and the birefringence is their spread.", "Tensors have x along a and y in the plane of a and b, and a Born tensor is that of the atom at its site's listed position, with a row for each direction of the field. An element's sites are numbered in the structure's order.", "The listed frequencies are harmonic, at Γ and transverse, with each degenerate set given once. Stability away from Γ wasn't calculated.", "The remaining notes are on the crystal's structure and ground state.", "The gap in r²SCAN+rVV10 is typically 20 to 30% too narrow, by our tests."], "structure": {"cell": {"a": 3.691, "c": 15.213}, "sites": [["Mg", "2d", "1/3", "2/3", 0.0993], ["Ga", "2d", "1/3", "2/3", 0.6693], ["S", "1a", 0, 0, 0], ["S", "2d", "1/3", "2/3", 0.3957], ["S", "2d", "1/3", "2/3", 0.8126]], "relaxed_in": "r²SCAN+rVV10", "starting_structure": "a calculated one from the Materials Project"}, "values": {"static_permittivity": 9.48, "electronic_permittivity": 5.16, "ionic_permittivity": 4.33, "refractive_index": 2.27, "principal_refractive_indices": [2.239, 2.286, 2.286], "birefringence": 0.047, "reflectance_below_the_gap": 0.151, "electronic_polarisability_Å3_per_formula_unit": 24.9, "static_permittivity_tensor": [[10.7, 0, 0], [0, 10.7, 0], [0, 0, 7.11]], "electronic_permittivity_tensor": [[5.23, 0, 0], [0, 5.23, 0], [0, 0, 5.01]], "born_charges_e": [{"site": "Mg", "mean": 2.21, "tensor": [[2.27, 0, 0], [0, 2.27, 0], [0, 0, 2.09]]}, {"site": "Ga", "mean": 2.54, "tensor": [[2.77, 0, 0], [0, 2.77, 0], [0, 0, 2.08]]}, {"site": "S1", "mean": -2.33, "tensor": [[-2.4, 0, 0], [0, -2.4, 0], [0, 0, -2.18]]}, {"site": "S2", "mean": -1.88, "tensor": [[-2.34, 0, 0], [0, -2.34, 0], [0, 0, -0.97]]}, {"site": "S3", "mean": -1.7, "tensor": [[-1.5, 0, 0], [0, -1.5, 0], [0, 0, -2.11]]}], "infrared_active_frequencies_cm-1": [61, 172, 196, 276, 280, 293, 356, 441], "permittivity_that_each_adds": [0.37, 0.25, 0.01, 2.22, 0.78, 0.26, 0.26, 0.17], "other_optical_frequencies_cm-1": [42, 92, 104, 276, 278, 293, 350, 473], "highest_polar_longitudinal_frequency_cm-1": 472}, "ground_state": {"method": "r²SCAN+rVV10", "program": "dft", "energy_above_hull_meV_per_atom": 8, "magnetic_order": "none"}, "notes_on_the_results": {"notes": ["Of the 4.33 that the ions add to the mean permittivity, 2.22 comes from the vibration at 276 cm⁻¹ (kinetic energy 66% S and 28% Ga), 0.78 from that at 280 cm⁻¹ (56% Mg and 42% S) and 0.37 from that at 61 cm⁻¹ (47% S, 30% Ga and 23% Mg). The polar vibrations' mean frequency, weighted by what each adds and taken over inverse squares, is 167 cm⁻¹.", "The lowest optical vibration's kinetic energy is 68% Ga and 31% S, and the highest one's 68% S and 22% Ga.", "The structure's symmetry forbids piezoelectricity."]}, "run_times": {"this_property": ["r²SCAN+rVV10 finite-difference Γ-point phonons with their ground state (9 atoms, 144 k-points): 1.9 min on 4 vCPUs (Intel Xeon Platinum 8259CL).", "r²SCAN DFPT permittivity and Born charges with their ground state (9 atoms, 144 k-points, further k-points of its own for the field's response): 52 s on 4 vCPUs (Intel Xeon 6975P-C).", "Together these used 11 vCPU-minutes."]}}